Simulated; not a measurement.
{"formula": "Ba3Sc2O6", "space_group": "I4/mmm", "property": "surface energy and band edges", "of": {"face": "(1 0 3)", "termination": "Ba, with 2 O at 1.06 Å beneath it as cut"}, "method": {"name": "r²SCAN on a slab, with HSE06 for the band edges that are marked so", "program": "dft", "known_error": "In our tests on ten faces, ionisation energies were on average 0.4 eV off in HSE06 and 0.8 in r²SCAN, and up to 1.1 and 1.7 too low (MgO), and seven faces' affinities 0.3 and 0.4 eV off on average, and up to 0.9 and 1.2; the surface energy is untested."}, "notes": ["Those differ slightly, which adds to the error of any difference between the runs, and can by itself fail a check.", "The cut isn't flat, but goes round some atoms.", "The cut breaks 19.5 Ba–O (2.66 to 2.95 Å) and 3.9 Sc–O (2.11 Å) bonds per nm², for the two new faces together.", "The slab is bare and stoichiometric. A learned potential (PET-OMat) chose its cut and starting positions, from which r²SCAN relaxed it, with its middle held. A reconstruction may have been missed.", "The remaining notes are on the crystal's structure and ground state.", "The gap in r²SCAN is typically 20 to 30% too narrow, by our tests."], "values": {"surface_energy_J_per_m2": 0.97, "ionisation_energy_eV": 3.26, "electron_affinity_eV": 0.85, "ionisation_energy_hse06_eV": 3.89, "electron_affinity_hse06_eV": 0.48, "gap_at_face_eV": 2.41, "tensile_surface_stress_averaged_over_directions_N_per_m": 0.9, "outer_atoms_move_out_from_slab_middle_A": {"Ba": -0.34}}, "structure": {"cell": {"a": 4.149, "c": 21.417}, "sites": [["Ba", "2a", 0, 0, 0], ["Ba", "4e", 0, 0, 0.1817], ["Sc", "4e", 0, 0, 0.3971], ["O", "4e", 0, 0, 0.3058], ["O", "8g", 0, 0.5, 0.0856]], "relaxed_in": "r²SCAN", "starting_structure": "a calculated one, made by putting other elements into a structure from the Materials Project or the Crystallography Open Database and relaxing it with the learned potential PET-OMat", "slab": {"atoms": 55, "thickness_A": 17.9, "surface_cell": {"a": 4.15, "b": 12.56, "gamma": 99.5}}}, "ground_state": {"method": "r²SCAN", "program": "dft", "energy_above_hull_meV_per_atom": 0, "magnetic_order": "none"}, "notes_on_the_results": {"notes": ["Another cut of this face gives 1.04 J/m²."]}, "run_times": {"this_property": ["The learned potential PET-OMat, first guess at the structure, which DFT may not use (11 atoms): 7 s on 4 vCPUs (Intel Xeon).", "The learned potential PET-OMat, screening and relaxations of candidate slabs, 3 runs (at most 128 atoms): from 53 s (1 face) to 3.0 min (13 faces) on 16 vCPUs, summing to 4.8 min.", "r²SCAN relaxation in a fixed cell, 2 runs (16 k-points, cell with vacuum): 9 s (11 atoms, 3 steps) and 12 s (22 atoms, 2 steps) on 4 vCPUs.", "r²SCAN relaxation in a fixed cell, 6 runs (8 k-points, cell with vacuum): from 20 s (33 atoms, 6 steps) to 34 s (55 atoms, 6 steps) on 16 vCPUs (AMD EPYC), summing to 2.8 min.", "r²SCAN single point, 11 runs: from 5 s (11 atoms, 9 k-points, cell with vacuum) to 30 s (33 atoms, 10 k-points, cell with vacuum) on 4 vCPUs, summing to 2.6 min.", "r²SCAN single point, 4 runs (10 k-points, cell with vacuum): from 11 s (33 atoms) to 22 s (55 atoms) on 16 vCPUs (AMD EPYC), summing to 73 s.", "r²SCAN single point with band energies, 4 runs (cell with vacuum): from 10 s (22 atoms, 25 k-points, bands at 23 k-points) to 47 s (55 atoms, 10 k-points, bands at 24 k-points) on 16 vCPUs (AMD EPYC), summing to 2.4 min.", "r²SCAN single point with band energies, 2 runs (11 atoms, bands at 1 k-point): 4 s (49 k-points) and 5 s (64 k-points) on 4 vCPUs (AMD EPYC).", "HSE06 single point (11 atoms, 64 k-points): 12 s on 16 vCPUs (AMD EPYC).", "HSE06 single point, 4 runs (cell with vacuum): from 19 s (11 atoms, 9 k-points) to 7.9 min (33 atoms, 9 k-points) on 16 vCPUs (AMD EPYC), summing to 16 min.", "Together these used 7.6 vCPU-hours.", "These runs were for 4 cuts of its faces together."]}}